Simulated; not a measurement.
{"formula": "Nb2FeNiSn2", "space_group": "I-42d", "property": "orbital make-up of the electronic states", "method": {"name": "r²SCAN, with Löwdin's projections of the states", "program": "our DFT code", "known_error": "In our tests on 61 crystals, our DFT code and VASP agreed within 0.05 eV on a centre and 1 point on a share nine times in ten, but another choice of orbitals often changes a share by 10 to 60% of itself, and typically moves a centre by 0.1 eV, or by 0.3 for an early metal's d and 0.7 for a metal's p."}, "notes": ["Our DFT code projects the states on free atoms' orbitals, made orthogonal by Löwdin's method, and our own script averages over energy, so counts and shares are approximate.", "A shell's centre is the mean energy of the middle 80% of its filled states, over all its element's atoms, and its marks are the means around their 10% and 90% points. Its count includes its share of the bonds, so a formally empty shell has one too.", "Energies are from the valence-band top, and states are counted down to −12 eV, or −17 for Nb 4d, Sn 5s and Sn 5p. A shell may have gaps between its marks, so its centre is a mean and needn't be a level. Weight in a distant band can pull a mark far out, and the centre too.", "The shares of the highest filled and the lowest empty state are means over any states that are degenerate with them. Those within 0.3 eV can differ, since a flatter band nearby can outweigh that state.", "The rest of the states lies in shells that aren't named, such as most elements' outer s, or in no orbital, as between the atoms. Most metals' empty p shells aren't projected on, so their neighbours' counts and shares take in part of that weight.", "These states are calculated without spin–orbit coupling, which would split Sn 5p.", "The remaining notes are on the crystal's structure and ground state.", "In an intermetallic compound, boride, carbide or silicide of a transition metal, the gap in r²SCAN can be too wide as well as too narrow."], "values": {"filled_shells": {"Nb 4d": {"electrons_per_atom": 4.3, "centre_eV": -2.04, "lower_mark_eV": -5.0, "upper_mark_eV": -0.6}, "Fe 3d": {"electrons_per_atom": 7.0, "centre_eV": -1.27, "lower_mark_eV": -2.8, "upper_mark_eV": -0.4}, "Ni 3d": {"electrons_per_atom": 8.8, "centre_eV": -2.37, "lower_mark_eV": -3.5, "upper_mark_eV": -1.4}, "Sn 5s": {"electrons_per_atom": 1.3, "centre_eV": -7.94, "lower_mark_eV": -9.0, "upper_mark_eV": -4.8}, "Sn 5p": {"electrons_per_atom": 3.0, "centre_eV": -2.84, "lower_mark_eV": -4.7, "upper_mark_eV": -0.7}}, "shares_within_0.3_eV_of_the_valence_band_top_percent": {"Fe 3d": 55, "Nb 4d": 23, "Sn 5p": 12, "Ni 3d": 4, "the rest": 6}, "shares_within_0.3_eV_of_the_conduction_band_bottom_percent": {"Nb 4d": 52, "Ni 3d": 22, "Fe 3d": 14, "Sn 5p": 10, "the rest": 2}, "shares_of_the_highest_filled_state_percent": {"Fe 3d": 65, "Nb 4d": 15, "Sn 5p": 9, "Ni 3d": 2, "Sn 5s": 1, "the rest": 8}, "shares_of_the_lowest_empty_state_percent": {"Nb 4d": 49, "Ni 3d": 28, "Fe 3d": 13, "Sn 5p": 9, "the rest": 1}}, "structure": {"cell": {"a": 5.955, "c": 11.897}, "sites": [["Nb", "8d", 0.2378, 0.25, 0.125], ["Fe", "4a", 0, 0, 0], ["Ni", "4b", 0, 0, 0.5], ["Sn", "8d", 0.745, 0.25, 0.125]], "relaxed_in": "r²SCAN", "starting_structure": "a calculated one from the Open Quantum Materials Database"}, "ground_state": {"method": "r²SCAN", "program": "our DFT code", "energy_above_hull_meV_per_atom": 0, "magnetic_order": "none"}, "run_times": {"this_property": ["Our DFT code, r²SCAN single point with density of states (12 atoms, 6×6×6 k-mesh, 11×11×11 k-mesh for the density of states): 42 s on 16 vCPUs (AMD EPYC)."]}}